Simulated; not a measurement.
{"formula": "Ba3AsBr2", "space_group": "Immm", "property": "orbital make-up of the electronic states", "method": {"name": "r²SCAN+rVV10, with Löwdin's projections of the states", "program": "our DFT code", "known_error": "In our tests on 61 crystals, our DFT code and VASP agreed within 0.05 eV on a centre and 1 point on a share nine times in ten, but another choice of orbitals often changes a share by 10 to 60% of itself, and typically moves a centre by 0.1 eV, or by 0.3 for an early metal's d and 0.7 for a metal's p."}, "notes": ["Our DFT code projects the states on free atoms' orbitals, made orthogonal by Löwdin's method, and our own script averages over energy, so counts and shares are approximate.", "A shell's centre is the mean energy of the middle 80% of its filled states, over all its element's atoms, and its marks are the means around their 10% and 90% points. Its count includes its share of the bonds, so a formally empty shell has one too.", "Energies are from the Fermi level, and states are counted down to −17 eV. A shell may have gaps between its marks, so its centre is a mean and needn't be a level. Weight in a distant band can pull a mark far out, and the centre too.", "Densities of states are of both spins, and are converged to about 5%, except beside narrow peaks and in dips. Those at the Fermi level are averaged over about 0.1 eV, so beside a steep edge they take in its tail.", "The rest of the states lies in shells that aren't named, such as most elements' outer s, or in no orbital, as between the atoms. Most metals' empty p shells aren't projected on, so their neighbours' counts and shares take in part of that weight.", "The empty d shell of Ba is projected on for the shares, and not for the counts.", "The d shell of Ba is wide enough to take in part of the neighbours' states, so its weight at the Fermi level can be too high.", "These states are calculated without spin–orbit coupling, which would split Ba 5p and Br 4p."], "values": {"filled_shells": {"Ba 5p": {"electrons_per_atom": 5.9, "centre_eV": -14.83, "lower_mark_eV": -15.1, "upper_mark_eV": -14.6}, "As 4s": {"electrons_per_atom": 1.8, "centre_eV": -10.13, "lower_mark_eV": -11.5, "upper_mark_eV": -10.0}, "As 4p": {"electrons_per_atom": 5.0, "centre_eV": -2.23, "lower_mark_eV": -2.9, "upper_mark_eV": -1.9}, "Br 4p": {"electrons_per_atom": 5.7, "centre_eV": -6.25, "lower_mark_eV": -6.6, "upper_mark_eV": -6.0}}, "states_at_the_fermi_level_per_eV_per_atom": 0.36, "mean_states_per_eV_per_atom_in_ranges_from_the_fermi_level": {"−1.5 to 0 eV": 0.11, "−0.3 to 0 eV": 0.3, "0 to 0.3 eV": 0.43, "0 to 1.5 eV": 0.69}, "shares_at_the_fermi_level_percent": {"Ba 5d": 88, "As 4p": 3, "Br 4p": 2, "the rest": 7}, "states_at_the_fermi_level_per_eV_per_atom_of_its_element": {"Ba 5d": 0.63, "As 4s": 0.003, "As 4p": 0.056, "Br 4p": 0.026}}, "structure": {"cell": {"a": 4.721, "b": 6.598, "c": 14.028}, "sites": [["Ba", "2a", 0, 0, 0], ["Ba", "4i", 0, 0, 0.346], ["As", "2d", 0.5, 0, 0.5], ["Br", "4j", 0.5, 0, 0.1689]], "relaxed_in": "r²SCAN+rVV10", "starting_structure": "a calculated one from the Alexandria database"}, "ground_state": {"method": "r²SCAN+rVV10", "program": "our DFT code", "energy_above_hull_meV_per_atom": 5, "magnetic_order": "none"}, "notes_on_the_results": {"notes": ["Within 1.5 eV of the Fermi level the density of states, per eV and atom and averaged over about 0.1 eV, is highest (0.98) at the upper end of that range. Unaveraged, it is under 0.002, as in a gap or a very light band, from about −1.64 to −0.84 eV.", "The remaining notes are on the crystal's structure and ground state.", "The crystal lies 5 meV per atom above another structure of this formula, one built by analogy with a form of Ba₃AsI₂, in space group C2/m."]}, "run_times": {"this_property": ["Our DFT code, r²SCAN+rVV10 single point with density of states, 2 runs (6 atoms, 8×8×8 k-mesh, 15×15×15 k-mesh for the density of states): 47 to 83 s each on 16 vCPUs (Intel Xeon).", "Of these, the runs added for the analysis of the shells (methods run: r²SCAN+rVV10) used 22 vCPU-minutes.", "Of these, the runs added for the analysis of the Fermi level (methods run: r²SCAN+rVV10) used 13 vCPU-minutes.", "A calculation may also rest on runs that weren't added for it."]}}